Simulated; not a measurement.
{"formula": "C6H6NO8PrS", "space_group": "P-1", "property": "band gap", "method": {"name": "HSE06, without phonons or spin–orbit coupling", "program": "our DFT code"}, "notes": ["Real 4f levels can lie within the gap, and absorb light below it.", "Coordinates of k are in the reciprocal axes of the conventional cell.", "The remaining notes are on the crystal's structure and ground state.", "Pr is calculated as trivalent, with its 4f electrons held in the core, so their moment and levels are left out. Its PAW file is pslibrary's, regenerated with an added f projector that was set by agreement with VASP.", "Pr's filled 4f level can really lie above the anions' bands, and narrow the gap greatly. Pr₂O₃'s measured optical gap is 3.9 eV (quoted by Boust et al., arXiv:2110.00400), while in our test HSE06 gave 5.3 with Pr's 4f shell frozen."], "structure": {"cell": {"a": 6.567, "b": 7.254, "c": 10.306, "alpha": 102.79, "beta": 93.67, "gamma": 91.84}, "sites": [["N", "2i", 0.1988, 0.1272, 0.1465], ["H", "2i", 0.1448, 0.4608, 0.7225], ["H", "2i", 0.1831, 0.8448, 0.1509], ["H", "2i", 0.2227, 0.407, 0.1376], ["H", "2i", 0.3112, 0.6104, 0.6977], ["H", "2i", 0.2946, 0.3261, 0.892], ["H", "2i", 0.2694, 0.7414, 0.9112], ["Pr", "2i", 0.3314, 0.2338, 0.4857], ["C", "2i", 0.2135, 0.9423, 0.0878], ["C", "2i", 0.2351, 0.2646, 0.0795], ["C", "2i", 0.2585, 0.8903, 0.9562], ["C", "2i", 0.273, 0.2165, 0.9469], ["C", "2i", 0.2838, 0.027, 0.8822], ["C", "2i", 0.3238, 0.9807, 0.7374], ["O", "2i", 0.0392, 0.7382, 0.4949], ["O", "2i", 0.1053, 0.6366, 0.262], ["O", "2i", 0.1403, 0.1741, 0.2676], ["O", "2i", 0.2865, 0.4781, 0.7015], ["O", "2i", 0.263, 0.0957, 0.6718], ["O", "2i", 0.3328, 0.8749, 0.4093], ["O", "2i", 0.3377, 0.5597, 0.4344], ["O", "2i", 0.4208, 0.8338, 0.6939], ["S", "2i", 0.1956, 0.7019, 0.3983]], "relaxed_in": "r²SCAN+rVV10", "starting_structure": "a measured one from the Crystallography Open Database"}, "values": {"band_gap_eV": 4.13, "gap_type": "direct", "valence_top_at": "zone-boundary point k = (0.5, 0, 0)", "conduction_bottom_at": "zone-boundary point k = (0.5, 0, 0)", "least_direct_gap_eV": 4.13}, "ground_state": {"method": "r²SCAN+rVV10", "program": "our DFT code", "energy_above_hull_meV_per_atom": 206, "band_gap_eV": 3.26, "magnetic_order_without_4f_moments": "none"}, "notes_on_the_results": {"notes": ["The valence bands are as high at the zone-boundary point k = (0.5, −0.5, 0), to within 0.01 eV."], "on_the_method": {"known_error": "In our tests on crystals other than halides to which it gave 4 to 6 eV, HSE06 missed 14 measured band gaps by 0.4 eV on average, nearly always too narrow, and 28 edges of absorption by as much, either way."}}, "run_times": {"this_property": ["Our DFT code, HSE06 single point with band energies (46 atoms, 12 k-points, bands at 6 k-points): 4.8 min on 16 vCPUs (AMD EPYC)."]}}